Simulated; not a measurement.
{"formula": "Tm3Cu4Sn4", "space_group": "Immm", "property": "Bader charges", "method": {"name": "r²SCAN, with Bader's analysis of the density", "program": "our DFT code", "known_error": "In our tests on ten compounds of lanthanides with 4f in the core, our DFT code's charge on the lanthanide was 0.03 to 0.08 e higher than VASP's, and no other element's differed by more."}, "notes": ["Sites are numbered by element in the order of the structure's list, and are given only where an element's atoms differ by 0.05 e or more.", "A Bader charge is not an oxidation state: in a salt it's usually smaller, and in an alloy it also counts how the atoms share the space.", "Our own script averages the atoms' charges, and gives any maximum of the density on a bond between two like atoms of a non-metal or metalloid to those atoms.", "Electrons between the atoms, as in an electride, count as an atom's unless the density has a maximum there.", "The values leave out spin–orbit coupling.", "The remaining notes are on the crystal's structure and ground state.", "Tm is calculated as trivalent, with its 4f electrons held in the core, so their moment and levels are left out. Its PAW file is pslibrary's, regenerated with an added f projector that was set by agreement with VASP.", "r²SCAN puts grey tin, the reference for Sn, about 0.1 eV per atom too far below white tin, the metal (against the real difference in Mehl et al., arXiv:2010.07168). So a metal's formation energy can be about 0.1 eV too high for each Sn atom, as our fit to measured intermetallics also finds, with a wide scatter. That changes its energy above the hull only where elemental Sn is a competing phase.", "The ground state's values with spin–orbit coupling are our DFT code's without it, plus the changes that VASP finds in r²SCAN, since our DFT code can't add it with our PAW files that hold 4f electrons in the core."], "values": {"mean_charges_e": {"Tm": 1.56, "Cu": -0.37, "Sn": -0.8}, "charges_of_unlike_sites_e": {"Tm1": 1.52, "Tm2": 1.58, "Sn1": -1.05, "Sn2": -0.54}, "mean_basin_volumes_Å3": {"Tm": 16.6, "Cu": 16.0, "Sn": 26.4}}, "structure": {"cell": {"a": 4.398, "b": 6.887, "c": 14.49}, "sites": [["Tm", "2a", 0, 0, 0], ["Tm", "4j", 0.5, 0, 0.3687], ["Cu", "8l", 0, 0.3112, 0.3284], ["Sn", "4h", 0, 0.2035, 0.5], ["Sn", "4i", 0, 0, 0.216]], "relaxed_in": "r²SCAN", "starting_structure": "a calculated one from the Materials Project"}, "ground_state": {"method": "r²SCAN", "program": "our DFT code", "energy_above_hull_meV_per_atom": 27, "magnetic_order_without_4f_moments": "none"}, "run_times": {"this_property": ["Our DFT code, r²SCAN single point with Bader charges (11 atoms, 432 k-points): 51 s on 4 vCPUs (AMD EPYC)."]}}